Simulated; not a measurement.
{"title": "Next cycle's ligand exchange, on α-cristobalite SiO₂(101) with 4.9 single silanols per nm²: first BCl₃ binds at O–H and loses Cl as HCl; then H₂O replaces the grafted group's Cl with OH, releasing HCl (twice); and in this step Ti(OMe)₄ monomer binds at the grafted group's O–H and loses OMe as MeOH", "sort": "next cycle's ligand exchange", "process": "Steps of this sort occur in a precursor's half-cycle of atomic layer deposition. These molecules and this surface are one of many combinations that were calculated for comparison, and need not be a working process.", "equation": "B–O–H* + Ti(OMe)₄ → B–O–Ti(OMe)₃* + MeOH", "notation": "A star marks what is bound to the surface. The atoms before a grafted atom count the surface's hydrogens that its ligands have taken, and it may be bonded to more. OMe is methoxo. Ti(OMe)₄ arrives as a monomer. Such compounds can form dimers or chains, and the energies leave out what it takes to part those.", "surface": "α-cristobalite SiO₂(101) with 4.9 single silanols per nm², carrying the product of O–H* + BCl₃ → O–BCl₂* + HCl, and then of O–BCl₂* + H₂O → O–BCl(OH)* + HCl, and then of O–BCl(OH)* + H₂O → O–B(OH)₂* + HCl. Its B atom is bonded to one O of the face's own", "molecules": ["BCl₃, boron trichloride", "H₂O, water", "Ti(OMe)₄, tetramethoxotitanium", "MeOH, methanol"], "series": [{"series": "on α-cristobalite SiO₂(101) with 4.9 single silanols per nm²: first BCl₃ binds at O–H and loses Cl as HCl; then H₂O replaces the grafted group's Cl with OH, releasing HCl (twice); and in this step TiL₄ binds at the grafted group's O–H and loses L as HL", "what_changes": "the ligand L", "here": "OMe (monomer)"}, {"series": "on α-cristobalite SiO₂(101) with 4.9 single silanols per nm², at a grafted M–OH: Ti(OMe)₄ monomer binds at O–H and loses OMe as MeOH", "what_changes": "the hydroxide or amide that is grafted beneath", "here": "B(OH)₂"}], "method": {"slab": "The slab was cut from the bulk crystal, with two sheets of tetrahedra. Its lowest layers are held at the bulk's places, and their cut bonds are capped with H. Its top was annealed with the learned potential PET-MAD-S 1.6, and r²SCAN+rVV10 then chose among several forms. The cell has r²SCAN+rVV10's own lattice constants. For this record DFT relaxed all but the 40 held atoms of the slab's 116 (BSi₃₂H₁₇O₆₆), in a periodic cell of 12.86 by 12.86 Å at 99° (1.63 nm²) that is 27.5 Å high. Any DFT that went into making the slab beforehand, as for its lattice constants, was done in our DFT code, another plane-wave PAW code.", "dft": "Plane-wave PAW DFT in VASP 6.6.1, with a cutoff of 500 eV, the Γ point alone, Gaussian smearing of 0.01 eV and a dipole correction. Each gas is one molecule in a box, at the same cutoff. The PAW datasets are VASP's B_GW, C_GW_new, H_GW, O_GW_new, Si and Ti_sv_GW, whose projectors are applied in real space on slabs. Structures were converged on r²SCAN+rVV10's own forces, to 0.03 eV/Å unless a doubt says otherwise, by our optimiser, in which a learned potential only chooses the next point, or for some of this step's minima by a preconditioned L-BFGS on DFT's forces alone. Each energy is then a single point from a fresh start, with its total moment held at a whole number. Where a closed shell on a slab had orbitals that polarise easily, or a narrow gap, a start with opposed moments was tried too, and a triplet if that won, if the gap was narrow or, in r²SCAN+rVV10, if one atom had filled and empty levels close together. A molecule with a small gap was tried at other total moments. Other methods began from r²SCAN+rVV10's moments, and on a slab kept an open shell's total. The lowest state is given, and that search can miss a lower one. The values in HSE06-D3(BJ), rev-vdW-DF2 and RPBE are such single points on r²SCAN+rVV10's structures, and not those methods' own minima or saddles. RPBE has no dispersion term, so can put a state that dispersion binds, as it does a large adsorbed molecule, far too high. Short launches in RPBE start each run, seed its spins, and print the charges of r²SCAN+rVV10's orbitals, which they then hold still. Their energies and forces, of which VASP can warn, aren't used.", "search": "Paths were searched with the potential PET-MAD (PET-MAD-S 1.6, learned from r²SCAN without spin), with D3(BJ) added. From 6 choices of reacting atoms it relaxed 224 poses with the bonds half made, tried to climb from 32 of them to saddles, and drove the bonds from 20 other starts, and found 35 paths, repeats included. The choices were of these sorts: at an OH bonded to one B, with that group's own hydrogen; at an OH bonded to one B, with the proton of a neighbour, an OH bonded to one B. A second learned potential made 182 further searches for saddles and relaxed 200 poses of the adsorbed gas. 10 of the lowest paths were then tried in DFT. The record gives one that runs downhill from the gas if there is one, and otherwise the lowest, preferring those without side reactions. Each saddle has a negative curvature in DFT, and was followed down on both sides. A lower path, or another reaction altogether, may exist. Any barrier between the gas and the path's start wasn't searched for in DFT. For the adsorbed gas, DFT also began from a like step's form, with this step's elements put in and relaxed on a learned potential.", "clusters": "A value “on a cluster” is the slab's in HSE06-D3(BJ), plus the named method's less HSE06-D3(BJ)'s on C4H19BO8SiTi, which is cut from each structure around the reacting atoms, with H on its 4 cut bonds. A gas is its own cluster. Those runs are PySCF's, all-electron and scalar-relativistic (X2C), with density fitting and no counterpoise correction. The functionals are in x2c-TZVPPall with added diffuse functions, and the VV10 and rVV10 terms are evaluated on densities that were converged without them. Whatever the cluster leaves out, such as most of a molecule's binding by dispersion, stays the hybrid's. As a test of the cut, the change from r²SCAN+rVV10 to HSE06-D3(BJ) in the reaction energy differs by 0.11 eV between cluster and slab, or 25% of that value. In six other cases, ωB97M-V's values on a cluster lay a mean 0.07 eV (6%) from its values on the whole slab in our DFT code, mostly binding more, and 0.19 eV (25%) for one adsorption.", "zero_point_terms": "They are harmonic, from the vibrations of 12 atoms at and around the reacting bonds, with all the others held. Each is for r²SCAN+rVV10's own states, and needn't suit a method whose value is between others. None is given for a value whose free molecule isn't wholly among those atoms. DFT's are from central differences of 0.03 Å, which soften the turning of an X–H, so that a free H₂'s or HF's reads up to about 200i cm⁻¹. "}, "known_errors": ["This sort of step missed our check against measurements. Against 4 measured apparent activation energies, of silanes with silica's OH and of water with Al–CH₃, with zero-point terms added, r²SCAN+rVV10 was off by 0.27 eV on average (31% of their mean size), and too low in 2. On the same structures the error was 0.26 eV (30%) in HSE06-D3(BJ), 0.28 eV (33%) in rev-vdW-DF2, 0.48 eV (56%) in RPBE. Of 5 differences over 0.3 eV between those cases, r²SCAN+rVV10 had the right sign in 3, and was off by 0.45 eV (55%) on average. One reference was measured in supercritical CO₂, and one is our slope through two measured rates. No barrier of a metal precursor, or on a nitride, was checked. As a rough test of energies, one molecule's ligand exchanges in r²SCAN+rVV10 released this share of a whole cycle's measured heat, which includes the film's condensation: 72% for Al₂O₃. These checks, and any counts of repeated searches, are from calculations in our DFT code, another code. On our DFT code's structures for 81 cases, VASP's barriers and energies differed from that code's by a mean 0.016 eV in r²SCAN+rVV10 (1.4% of their mean size), by 0.009 eV or less in HSE06-D3(BJ) and RPBE (under 1%), and by 0.031 eV in rev-vdW-DF2 (3%). In the 38 quickest of 64 cases that were repeated whole, r²SCAN+rVV10's values differed by a median 0.013 eV (1%). But three of those searches ended with another path or site, and had values up to fourfold, or 1.5 eV, apart.", "In 97 random steps of this kind, searched with one potential, a second search with twice the tries found a path more than 0.1 eV lower, or one with no barrier, in 16, where barriers averaged 0.9 eV. Three slower ones hadn't ended, and neither search can find a mechanism that wasn't among its routes.", "In our DFT code, a finer k-mesh moved barriers and reaction energies by under 0.01 eV on average (under 1%), and by 0.17 eV at most.", "Energies are electronic ones, extrapolated to no smearing, with no zero-point, thermal or entropy terms and no spin–orbit coupling. They hold for this slab and coverage, and the slab's size wasn't varied for this case."], "doubts": ["Some of these results are doubtful; see the notes after them."], "reacting_bonds": {"site_and_mechanism": "at an OH bonded to one B, with that group's own hydrogen", "bonds_to_form": ["H116–O124", "Ti117–O115"], "bonds_to_break": ["O115–H116"], "bonds_free_to_break_or_stay": ["Ti117–O124"]}, "outcome": "One saddle was found on the path. The path's largest rise is from the adsorbed complex to the products apart.", "values": [{"quantity": "barrier", "definition": "The energy of the saddle less that of the adsorbed complex. The path itself starts 0.50 eV above the latter, and no barrier between those two was calculated.", "eV": null}, {"quantity": "saddle's energy from the gas", "definition": "The energy of the saddle less that of the reactants apart. It's negative where the saddle lies below the gas's level.", "eV": {"r²SCAN+rVV10": -0.8, "HSE06-D3(BJ)": -0.59, "rev-vdW-DF2": -0.57, "RPBE": 1.02, "ωB97M-V on a cluster": -0.68}, "agreement": "The slab's 3 methods with dispersion agree on the sign, and span 0.23 eV, or 29% of r²SCAN+rVV10's value. RPBE, without dispersion, has the opposite sign to r²SCAN+rVV10."}, {"quantity": "reverse barrier", "definition": "The energy of the saddle less that of the path's end.", "eV": {"r²SCAN+rVV10": 0.42, "HSE06-D3(BJ)": 0.46, "rev-vdW-DF2": 0.4, "RPBE": 0.44, "ωB97M-V on a cluster": 0.54}, "agreement": "The slab's 3 methods with dispersion span 0.06 eV, or 14% of r²SCAN+rVV10's value.", "zero_point_term_to_add_eV": {"r²SCAN+rVV10": -0.14}}, {"quantity": "largest rise", "definition": "Each method's own largest rise from one state to a later one, between the reactants and the products, among the states that it calculated. In r²SCAN+rVV10 it's from the adsorbed complex to the products apart.", "eV": {"r²SCAN+rVV10": 1.13, "HSE06-D3(BJ)": 1.07, "rev-vdW-DF2": 1.07, "RPBE": 1.02, "ωB97M-V on a cluster": null}, "agreement": "The slab's 3 methods with dispersion span 0.06 eV, or 5% of r²SCAN+rVV10's value.", "zero_point_term_to_add_eV": {"r²SCAN+rVV10": -0.06}}, {"quantity": "adsorption energy", "definition": "The energy of the adsorbed complex less that of the reactants apart. It's negative where the gas binds, before it reacts. Only places near the reacting sites were searched.", "eV": {"r²SCAN+rVV10": -1.57, "HSE06-D3(BJ)": -1.55, "rev-vdW-DF2": -1.41, "RPBE": 0.18, "ωB97M-V on a cluster": null}, "agreement": "The slab's 3 methods with dispersion agree on the sign, and span 0.16 eV, or 10% of r²SCAN+rVV10's value. RPBE, without dispersion, has the opposite sign to r²SCAN+rVV10."}, {"quantity": "reaction energy", "definition": "The energy of the products apart less that of the reactants apart. It's negative where the step releases energy. The surface after was relaxed from this path's end, and may not be in its lowest form.", "eV": {"r²SCAN+rVV10": -0.45, "HSE06-D3(BJ)": -0.47, "rev-vdW-DF2": -0.34, "RPBE": 0.37, "ωB97M-V on a cluster": -0.54}, "agreement": "The slab's 3 methods with dispersion agree on the sign, and span 0.13 eV, or 29% of r²SCAN+rVV10's value. RPBE, without dispersion, has the opposite sign to r²SCAN+rVV10."}, {"quantity": "reaction energy before anything leaves", "definition": "The energy of the path's end less that of the reactants apart.", "eV": {"r²SCAN+rVV10": -1.22, "HSE06-D3(BJ)": -1.05, "rev-vdW-DF2": -0.97, "RPBE": 0.58, "ωB97M-V on a cluster": -1.21}, "agreement": "The slab's 3 methods with dispersion agree on the sign, and span 0.25 eV, or 20% of r²SCAN+rVV10's value. RPBE, without dispersion, has the opposite sign to r²SCAN+rVV10."}, {"quantity": "desorption energy of what leaves", "definition": "The energy of the products apart less that of the path's end. It includes the surface's relaxation afterwards, and no barrier to it was searched for.", "eV": {"r²SCAN+rVV10": 0.77, "HSE06-D3(BJ)": 0.58, "rev-vdW-DF2": 0.63, "RPBE": -0.2, "ωB97M-V on a cluster": 0.68}, "agreement": "The slab's 3 methods with dispersion agree on the sign, and span 0.19 eV, or 25% of r²SCAN+rVV10's value. RPBE, without dispersion, has the opposite sign to r²SCAN+rVV10.", "zero_point_term_to_add_eV": {"r²SCAN+rVV10": -0.09}}], "rate_constants": {"about": "log₁₀ of rates in s⁻¹ over one saddle at one site, by harmonic transition-state theory. Each takes its method's energies, and r²SCAN+rVV10's quantum vibrations of the atoms that the zero-point terms cover, with those under 50 cm⁻¹ raised to that. The spread is that of the methods with dispersion. It isn't the whole error, since tunnelling, other paths, anharmonic motion and the other atoms' entropy are left out. None is given where a barrier is too low for the theory, or from a molecule that the method binds by under 3kT. They haven't been checked against measurements, and aren't rates of growth or etching.", "tables": [{"of": "Backwards from the path's end over the saddle. The molecule can desorb instead, so this doesn't rank gases by how readily they react.", "rates": [{"celsius": 100, "log10_per_second": {"r²SCAN+rVV10": 9.4, "HSE06-D3(BJ)": 8.8, "rev-vdW-DF2": 9.6, "RPBE": null, "ωB97M-V on a cluster": 7.8}, "spread_in_decades": 1.8}, {"celsius": 200, "log10_per_second": {"r²SCAN+rVV10": 10.2, "HSE06-D3(BJ)": 9.8, "rev-vdW-DF2": 10.4, "RPBE": null, "ωB97M-V on a cluster": 9.0}, "spread_in_decades": 1.4}, {"celsius": 300, "log10_per_second": {"r²SCAN+rVV10": 10.8, "HSE06-D3(BJ)": 10.4, "rev-vdW-DF2": 10.9, "RPBE": null, "ωB97M-V on a cluster": 9.7}, "spread_in_decades": 1.2}, {"celsius": 400, "log10_per_second": {"r²SCAN+rVV10": 11.1, "HSE06-D3(BJ)": 10.9, "rev-vdW-DF2": 11.3, "RPBE": null, "ωB97M-V on a cluster": 10.3}, "spread_in_decades": 1.0}]}]}, "notes": ["A separate search over sites and conformers found no product of this equation alone that lies more than 0.05 eV below this path's.", "ωB97M-V on a cluster gave no energy for the path's start and the adsorbed complex. That calculation wasn't run.", "HSE06-D3(BJ)'s exact exchange is on VASP's coarser grid (PRECFOCK = Fast). "], "states": {"about": "All of these are r²SCAN+rVV10's, unless a key names another method. An atom's number is its place in the cell, and a bonded neighbour is any atom within about 1.3 times the sum of the covalent radii, which at a saddle can be a mere contact. Energies count from the surface before the step, with any arriving gas far away. An imaginary wavenumber is from DFT's curvature along a direction that the optimiser's model gave, so its size is roughly a lower limit. Stiff vibrations are the harmonic ones above 1300 cm⁻¹, of the atoms around the reacting bonds alone. A slab's gap and edges are those of the whole thin slab at its k-points, surface states and underside included, so they aren't the material's own. Where a molecule has no bound empty level, its LUMO is a state of its box. The dipole is the whole cell's, and is positive where its positive end is on top. Bader's charges are from VASP's smooth valence density, in basins that critic2 found, and in tests lay up to 0.23 e from those of our DFT code (about 6% of Si's, and 10% of H's). ", "in_order": [{"state": "the surface before the step", "is": "a minimum", "lengths_Å": {"O115–H116": 0.97}, "stiff_vibrations_per_cm": [1313, 3730], "bonded_neighbours_Å": {"O115": "H116 0.97, B111 1.37", "H116": "O115 0.97"}, "bader_charges_e": {"O115": -1.46, "H116": 0.68}, "gap_eV": {"r²SCAN+rVV10": 6.63, "HSE06-D3(BJ)": 7.7}, "band_edges_from_the_vacuum_eV": {"r²SCAN+rVV10": {"highest_filled": -8.05, "lowest_empty": -1.42}, "HSE06-D3(BJ)": {"highest_filled": -8.98, "lowest_empty": -1.28}}, "dipole_e_Å": 0.03}, {"state": "the arriving gas", "is": "a molecule of TiC₄H₁₂O₄", "lengths_Å": {"Ti117–O124": 1.8}, "stiff_vibrations_per_cm": [1463, 1479, 1481, 2975, 3043, 3049], "bonded_neighbours_Å": {"Ti117": "O129 1.80, O134 1.80, O119 1.80, O124 1.80", "O124": "C123 1.40, Ti117 1.80"}, "bader_charges_e": {"Ti117": 2.24, "O124": -1.16}, "homo_lumo_gap_eV": {"r²SCAN+rVV10": 4.83, "HSE06-D3(BJ)": 6.11}}, {"state": "the adsorbed complex", "is": "a minimum off the path, the lowest that was found with the gas whole, which may lie at another site", "energy_eV": -1.57, "lengths_Å": {"Ti117–O124": 1.79, "O129–B111": 1.52, "Ti117–O115": 2.05}, "stiff_vibrations_per_cm": [1456, 1475, 1481, 2985, 3059, 3064, 3373], "bonded_neighbours_Å": {"B111": "O98 1.41, O112 1.43, O115 1.49, O129 1.52", "O115": "H116 0.98, B111 1.49, Ti117 2.05", "Ti117": "O134 1.77, O124 1.79, O119 1.86, O115 2.05, O129 2.06", "O124": "C123 1.41, Ti117 1.79", "O129": "C128 1.43, B111 1.52, Ti117 2.06"}, "bader_charges_e": {"B111": 2.42, "O115": -1.47, "Ti117": 2.27, "O124": -1.11, "O129": -1.33, "sum over the atoms from the gas": -0.01}, "gap_eV": {"r²SCAN+rVV10": 4.29, "HSE06-D3(BJ)": 5.6}, "dipole_e_Å": 0.64, "other_bonds_since_the_reactants": "B111–O129 formed"}, {"state": "the path's start", "is": "a minimum", "energy_eV": -1.07, "lengths_Å": {"H116–O124": 1.75, "Ti117–O115": 3.21, "O115–H116": 0.98, "Ti117–O124": 1.87}, "stiff_vibrations_per_cm": [1392, 1455, 1474, 1485, 2982, 3047, 3087, 3354], "bonded_neighbours_Å": {"O115": "H116 0.98, B111 1.35", "H116": "O115 0.98", "Ti117": "O129 1.79, O134 1.79, O124 1.87, O119 1.91, O97 2.29", "O124": "C123 1.42, Ti117 1.87"}, "bader_charges_e": {"O115": -1.52, "H116": 0.7, "Ti117": 2.25, "O124": -1.15, "sum over the atoms from the gas": 0.05}, "gap_eV": {"r²SCAN+rVV10": 4.31, "HSE06-D3(BJ)": 5.61}, "dipole_e_Å": 0.22, "other_bonds_since_the_reactants": "O97–Ti117 formed"}, {"state": "the saddle", "is": "a saddle", "energy_eV": -0.8, "lengths_Å": {"H116–O124": 1.22, "Ti117–O115": 2.23, "O115–H116": 1.19, "Ti117–O124": 2.02}, "angles_deg": {"O115–H116–O124": 145, "Ti117–O124–H116": 79, "H116–O115–Ti117": 71, "O124–Ti117–O115": 65}, "imaginary_wavenumber_per_cm": 668, "bonded_neighbours_Å": {"O115": "H116 1.19, B111 1.35, Ti117 2.23", "H116": "O115 1.19, O124 1.22", "Ti117": "O129 1.78, O134 1.79, O119 1.91, O124 2.02, O115 2.23, O97 2.35", "O124": "H116 1.22, C123 1.43, Ti117 2.02"}, "bader_charges_e": {"O115": -1.5, "H116": 0.65, "Ti117": 2.28, "O124": -1.19}, "gap_eV": {"r²SCAN+rVV10": 4.22, "HSE06-D3(BJ)": 5.52}, "dipole_e_Å": 0.24, "other_bonds_since_the_reactants": "O97–Ti117 formed"}, {"state": "the path's end", "is": "a minimum", "energy_eV": -1.22, "lengths_Å": {"H116–O124": 0.97, "Ti117–O115": 1.91, "O115–H116": 2.5, "Ti117–O124": 2.15}, "bonded_neighbours_Å": {"O115": "B111 1.34, Ti117 1.91", "H116": "O124 0.97", "Ti117": "O134 1.79, O129 1.82, O115 1.91, O119 1.92, O124 2.15, O97 2.53", "O124": "H116 0.97, C123 1.44, Ti117 2.15"}, "bader_charges_e": {"O115": -1.47, "H116": 0.66, "Ti117": 2.3, "O124": -1.2}, "gap_eV": {"r²SCAN+rVV10": 4.16, "HSE06-D3(BJ)": 5.45}, "dipole_e_Å": 0.14, "other_bonds_since_the_reactants": "O97–Ti117 formed"}, {"state": "the surface after the step", "is": "a minimum", "lengths_Å": {"Ti117–O115": 1.83}, "stiff_vibrations_per_cm": [1329], "bonded_neighbours_Å": {"O115": "B111 1.35, Ti117 1.83", "Ti117": "O129 1.78, O134 1.80, O115 1.83, O119 1.88"}, "bader_charges_e": {"O115": -1.42, "Ti117": 2.27}, "gap_eV": {"r²SCAN+rVV10": 4.41, "HSE06-D3(BJ)": 5.7}, "band_edges_from_the_vacuum_eV": {"r²SCAN+rVV10": {"highest_filled": -6.9, "lowest_empty": -2.49}, "HSE06-D3(BJ)": {"highest_filled": -7.71, "lowest_empty": -2.01}}, "dipole_e_Å": 0.3}, {"state": "the leaving gas", "is": "a molecule of CH₄O", "lengths_Å": {"H116–O124": 0.96}, "stiff_vibrations_per_cm": [1368, 1466, 1488, 1501, 2982, 3037, 3104, 3794], "bonded_neighbours_Å": {"H116": "O124 0.96", "O124": "H116 0.96, C123 1.42"}, "bader_charges_e": {"H116": 0.61, "O124": -1.17}, "homo_lumo_gap_eV": {"r²SCAN+rVV10": 6.38, "HSE06-D3(BJ)": 7.04}}]}, "structures": {"about": "Positions in Å of the reacting groups and the atoms that hold them, with the vacuum along +z. The slab is periodic in its plane, so two bonded atoms may be printed a cell apart. The minima and saddles are r²SCAN+rVV10's.", "the path's start": "O97 5.16 8.08 13.83; B111 1.91 11.44 14.99; O115 2.38 10.43 15.76; H116 2.38 9.53 15.38; Ti117 4.64 8.17 16.05; C118 6.78 10.15 16.51; O119 5.75 9.67 15.66; H120 6.48 10.08 17.56; H121 7.70 9.58 16.36; H122 6.98 11.21 16.28; C123 1.95 7.17 16.09; O124 2.93 7.87 15.34; H125 1.54 7.81 16.88; H126 2.38 6.28 16.57; H127 1.15 6.85 15.42; C128 5.66 5.40 15.63; O129 5.51 6.63 16.30; H130 5.88 4.62 16.36; H131 6.50 5.46 14.92; H132 4.75 5.13 15.08; C133 3.79 9.74 18.49; O134 4.22 8.65 17.73; H135 4.14 9.63 19.52; H136 2.69 9.79 18.50; H137 4.17 10.68 18.08", "the saddle": "O97 4.99 8.13 13.84; B111 2.15 11.19 14.80; O115 2.79 10.07 15.20; H116 2.34 8.99 15.03; Ti117 4.21 8.56 16.01; C118 6.75 9.97 16.58; O119 5.67 9.74 15.68; H120 6.41 9.88 17.62; H121 7.55 9.25 16.40; H122 7.14 10.98 16.42; C123 1.63 7.09 16.03; O124 2.54 7.79 15.18; H125 1.28 7.74 16.84; H126 2.13 6.22 16.47; H127 0.78 6.75 15.44; C128 5.15 5.74 15.77; O129 4.93 6.97 16.40; H130 5.18 4.94 16.52; H131 6.10 5.76 15.22; H132 4.35 5.52 15.05; C133 3.42 10.35 18.21; O134 3.77 9.10 17.66; H135 3.41 10.27 19.30; H136 2.43 10.66 17.87; H137 4.15 11.12 17.92", "the path's end": "O97 4.83 8.08 13.85; B111 2.17 11.13 14.84; O115 2.82 10.03 15.23; H116 1.77 7.80 14.84; Ti117 3.95 8.76 16.11; C118 6.67 9.84 16.53; O119 5.54 9.75 15.67; H120 6.38 10.28 17.49; H121 7.09 8.85 16.72; H122 7.43 10.46 16.06; C123 2.36 6.01 15.51; O124 2.35 7.45 15.53; H125 1.34 5.65 15.57; H126 2.93 5.70 16.38; H127 2.84 5.65 14.60; C128 5.74 6.25 16.09; O129 4.87 7.25 16.54; H130 6.08 5.65 16.94; H131 6.62 6.69 15.60; H132 5.25 5.59 15.36; C133 2.91 10.43 18.31; O134 3.58 9.31 17.77; H135 2.66 10.22 19.36; H136 2.00 10.64 17.75; H137 3.56 11.31 18.28"}, "notes_on_the_results": {"doubts": ["The path's start lies 0.50 eV above the adsorbed complex. No path up to it was converged, so a higher saddle may lie there. Or a much easier way may start from that complex."]}, "run_times": ["search for the lowest product with the learned potential PET-MAD and D3(BJ), 4 runs (116 to 137 atoms): 471 to 688 s each on 16 vCPUs (AMD EPYC).", "first guesses at the step's saddles with the learned potential PET-MAD and D3(BJ), 4 runs (116 to 137 atoms): 339 to 569 s each on 16 vCPUs (AMD EPYC, Intel Xeon).", "relaxations with a learned potential, and not DFT, 5 runs (114 to 137 atoms): 33 to 71 s each on one shared H100.", "checks of the proposed structures with the learned potential PET-MAD and D3(BJ), 5 runs (116 to 137 atoms): 45 to 459 s each on 8 vCPUs (AMD EPYC).", "search for the step's paths with the learned potential PET-MAD and D3(BJ) (137 atoms): 6,785 s on 16 vCPUs (AMD EPYC).", "searches for saddles and their ends with a learned potential, and not DFT, 3 runs (137 atoms): 21 to 248 s each on one shared H100.", "single points of a molecule or a capped cluster in HSE06-D3(BJ), ωB97M-V, r²SCAN+rVV10, in a triple-zeta basis, in PySCF, 3 runs (6 to 21 atoms): 28 to 154 s each on 8 vCPUs (AMD EPYC, Intel Xeon).", "single points of a molecule or a capped cluster in HSE06-D3(BJ), ωB97M-V, r²SCAN+rVV10, in a triple-zeta basis, in PySCF, 3 runs (28 to 34 atoms): 257 to 416 s each on 16 vCPUs (AMD EPYC, Intel Xeon)."]}